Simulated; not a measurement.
{"formula": "K2GeSe3", "space_group": "P-1", "property": "Seebeck coefficient against doping and temperature", "of": {"carriers": "electrons"}, "method": {"name": "Boltzmann equation at a constant relaxation time, on r²SCAN's bands with spin–orbit coupling and without rVV10", "program": "The DFT code and BoltzTraP2 26.3.1", "known_error": "In our only tests with gaps over 1 eV in r²SCAN, on three oxides and TiCoSb, whose gaps reach 2.2 eV, it fell short of all 14 measured coefficients, typically by a third."}, "notes": ["BoltzTraP2 interpolated the bands from 389 k-points that symmetry leaves distinct, and misses further points near the edges by about 1 meV.", "Each mass is that of one parabolic band with as many electrons and the same conductivity or Seebeck coefficient.", "The values without an axis are for grains of all orientations side by side. In so low a symmetry the axes are the conductivity's principal ones, which are found anew at each doping and temperature.", "While one sign of carrier conducts, the coefficient depends on how the relaxation time changes with energy, and not on its length. The second set of values has scattering in proportion to the density of states, which in doped crystals missed measurements by more, nearly always falling short, and sometimes had the wrong sign.", "The highest power factor is sought among the dopings of 10¹⁷ to 10²¹ per cm³ that give the coefficient the carriers' own sign, and leave the Fermi level within 0.5 eV of the gap.", "Doping only moves the Fermi level in the static crystal's bands, which is crude at 10²¹ per cm³. Phonon drag and polarons are left out, and whether the crystal can be so doped or so heated isn't calculated.", "The remaining notes are on the crystal's structure and ground state.", "The gap in r²SCAN+rVV10 is typically 20 to 30% too narrow, by our tests."], "values": {"net_doping_per_cm3": [1e+18, 1e+19, 1e+20, 1e+21], "seebeck_coefficient_microvolt_per_K": {"300 K": [-577, -379, -189, -52], "600 K": [-658, -460, -264, -86], "900 K": [-695, -497, -299, -104]}, "seebeck_coefficient_with_scattering_by_density_of_states_microvolt_per_K": {"300 K": [-532, -335, -147, -8], "600 K": [-608, -410, -214, -44], "900 K": [-655, -457, -260, -81]}, "seebeck_coefficient_by_axis_microvolt_per_K": {"best conducting": {"300 K": [-578, -381, -190, -56], "600 K": [-660, -462, -267, -87], "900 K": [-696, -498, -300, -104]}, "second": {"300 K": [-573, -375, -184, -52], "600 K": [-654, -456, -261, -89], "900 K": [-696, -498, -301, -110]}, "third": {"300 K": [-578, -380, -190, -32], "600 K": [-653, -454, -257, -69], "900 K": [-686, -488, -290, -93]}}, "conductivity_over_relaxation_time_1e18_per_ohm_m_s": {"300 K": [0.021, 0.21, 2.0, 15], "600 K": [0.017, 0.17, 1.7, 12], "900 K": [0.014, 0.13, 1.3, 10]}, "conductivity_over_relaxation_time_by_axis_1e18_per_ohm_m_s": {"best conducting": {"300 K": [0.04, 0.4, 3.9, 29], "600 K": [0.033, 0.33, 3.2, 24], "900 K": [0.026, 0.26, 2.5, 20]}, "second": {"300 K": [0.016, 0.16, 1.5, 11], "600 K": [0.012, 0.12, 1.2, 8.9], "900 K": [0.0097, 0.097, 0.95, 7.4]}, "third": {"300 K": [0.0079, 0.078, 0.76, 4.7], "600 K": [0.0063, 0.062, 0.6, 3.9], "900 K": [0.0048, 0.047, 0.46, 3.2]}}, "fermi_level_above_the_conduction_band_bottom_eV": {"300 K": [-0.11, -0.05, 0.02, 0.15], "600 K": [-0.28, -0.16, -0.04, 0.14], "900 K": [-0.48, -0.3, -0.11, 0.11]}, "conductivity_mass_in_electron_masses": {"300 K": [1.3, 1.3, 1.4, 1.9], "600 K": [1.6, 1.6, 1.7, 2.3], "900 K": [2.1, 2.1, 2.1, 2.8]}, "seebeck_mass_in_electron_masses": {"300 K": [1.9, 1.9, 1.9, 1.8], "600 K": [1.8, 1.8, 1.8, 1.5], "900 K": [1.6, 1.6, 1.6, 1.3]}, "highest_power_factor_over_relaxation_time_1e10_W_per_m_K2_s": {"300 K": 7.5, "600 K": 14, "900 K": 16}, "doping_at_that_power_factor_per_cm3": {"300 K": 2e+20, "600 K": 3e+20, "900 K": 4e+20}, "seebeck_coefficient_at_that_power_factor_microvolt_per_K": {"300 K": -154, "600 K": -174, "900 K": -189}, "gap_of_these_bands_eV": 2.04}, "structure": {"cell": {"a": 6.811, "b": 7.371, "c": 8.497, "alpha": 74.47, "beta": 72.64, "gamma": 66.77}, "sites": [["K", "2i", 0.1004, 0.2023, 0.1176], ["K", "2i", 0.3563, 0.5368, 0.3146], ["Ge", "2i", 0.3594, 0.0596, 0.6872], ["Se", "2i", 0.1564, 0.3874, 0.716], ["Se", "2i", 0.2761, 0.9552, 0.4705], ["Se", "2i", 0.3708, 0.8132, 0.921]], "relaxed_in": "r²SCAN+rVV10", "starting_structure": "a calculated one from the Materials Project"}, "ground_state": {"method": "r²SCAN+rVV10", "program": "dft", "energy_above_hull_meV_per_atom": 0, "magnetic_order": "none"}, "notes_on_the_results": {"notes": ["The bands have a gap of 2.04 eV, against a gap of 2.05 eV without spin–orbit coupling.", "Within 0.3 eV of their bottom, the conduction bands have minima at the zone-boundary point k = (0, 0.5, 0) (one valley). Here k is in the reciprocal axes of the conventional cell. Valleys with a barrier of under 15 meV between them count as one."]}, "run_times": {"this_property": ["r²SCAN single point, 2 runs (12 atoms): 11 s (36 k-points) and 33 s (120 k-points) on 4 vCPUs (Intel Xeon 6975P-C).", "r²SCAN single point with band energies (12 atoms, 36 k-points, bands at 106 k-points): 25 s on 4 vCPUs (Intel Xeon 6975P-C).", "r²SCAN single point with band energies, 2 runs (12 atoms, 36 k-points): 9 s (bands at 45 k-points) and 24 s (bands at 53 k-points) on 16 vCPUs (AMD EPYC).", "r²SCAN+SOC single point with band energies, 4 runs (12 atoms, 36 k-points): from 38 s (bands at 62 k-points) to 2.2 min (bands at 142 k-points) on 16 vCPUs (Intel Xeon), summing to 5.3 min.", "BoltzTraP2, band interpolation and Boltzmann transport (12 atoms, 11 bands, 389 irreducible k-points): 6 s on 4 vCPUs (AMD EPYC).", "BoltzTraP2, band interpolation and search for valleys (12 atoms, 11 bands, 389 irreducible k-points): 4 s on 4 vCPUs (AMD EPYC).", "Together these used 99 vCPU-minutes."]}}